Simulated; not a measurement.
{"formula": "Ba6As2IBr3", "space_group": "C2/m", "property": "plasma frequency and Fermi velocity", "method": {"name": "r²SCAN+rVV10", "program": "The DFT code and BoltzTraP2 26.3.1", "known_error": "In our tests on 28 metals, its plasma frequencies missed the measured ones by 13% in the median and were mostly too high, most of all in the magnets Fe and FeSn, at 1.7 and 2.6 times the measured."}, "notes": ["BoltzTraP2 interpolated the bands from 1101 irreducible k-points. The sums over the Fermi surface are at 300 K, without spin–orbit coupling. The plasma frequency is Drude's, unscreened. All electrons are taken to have one mean free path λ, which isn't calculated. Correlations that make electrons heavier are left out."], "values": {"plasma_frequency_eV": 2.72, "rms_fermi_velocity_1e5_m_per_s": 5.49, "resistivity_times_mean_free_path_1e-16_ohm_m2": 38.6, "lowest_plasma_frequency_eV": 2.57, "highest_plasma_frequency_eV": 2.86, "resistivity_times_mean_free_path_along_best_axis_1e-16_ohm_m2": 35.9, "resistivity_times_mean_free_path_along_worst_axis_1e-16_ohm_m2": 41.3}, "structure": {"cell": {"a": 20.514, "b": 4.752, "c": 9.471, "beta": 101.7}, "sites": [["Ba", "4i", 0.1725, 0, 0.1067], ["Ba", "4i", 0.1721, 0, 0.5681], ["Ba", "4i", 0.4912, 0, 0.7341], ["As", "4i", 0.3341, 0, 0.6707], ["I", "2a", 0, 0, 0], ["Br", "2c", 0, 0, 0.5], ["Br", "4i", 0.3382, 0, 0.1665]], "relaxed_in": "r²SCAN+rVV10", "starting_structure": "a calculated one from the Alexandria database"}, "ground_state": {"method": "r²SCAN+rVV10", "program": "dft", "energy_above_hull_meV_per_atom": 22, "magnetic_order": "none"}, "notes_on_the_results": {"notes": ["The plasma frequency is 2.86 eV at 10° from the normal to the ab plane, 2.73 at 10° from a and 2.57 along b, with a root mean square of 2.72. On their own k-mesh, these sums have 0.35 states per eV and atom at the Fermi level.", "The resistivity times λ is 35.9 × 10⁻¹⁶ Ω m² at 16° from the normal to the ab plane, 39.1 at 16° from a and 41.3 along b, with a harmonic mean of 38.6."]}, "run_times": {"this_property": ["r²SCAN+rVV10 single point with band energies, 7 runs (12 atoms, 120 k-points): from 24 s (bands at 157 k-points) to 89 s (bands at 1,101 k-points) on 16 vCPUs (Intel Xeon), summing to 5.0 min.", "BoltzTraP2, band interpolation and Boltzmann transport, 4 runs (12 atoms, 4 bands): from 2 s (58 irreducible k-points) to 6 s (1,101 irreducible k-points) on 4 vCPUs (Intel Xeon), summing to 13 s.", "Together these used 81 vCPU-minutes."]}}